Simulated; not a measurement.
{"formula": "BaSnV2O8", "space_group": "C2/m", "property": "elastic stiffness", "method": {"name": "r²SCAN, from the stresses under strains of about 1% with the atoms relaxed, at 0 K", "program": "dft", "known_error": "In our tests of r²SCAN on semiconductors and insulators without moments, the bulk modulus was typically 6% from the measured one (167 crystals), and the shear modulus 4%, mostly too high (57)."}, "notes": ["The constants are the independent ones, in Voigt's notation, with x along a and y in the plane of a and b.", "The first three moduli are a polycrystal's, as Hill's means of Reuss's and Voigt's bounds, and they give the sound speeds and the Debye temperature. The hydrostatic bulk modulus is a single crystal's, in the limit of zero pressure. The minimum conductivity is Cahill's estimate of what vibrations alone would carry in the same solid fully disordered, at high temperature, and isn't the crystal's.", "An elastically stable crystal can still have unstable vibrations.", "The values leave out spin–orbit coupling.", "The remaining notes are on the crystal's structure and ground state.", "In our tests on thirteen oxides of pentavalent V, the gap in r²SCAN was from 13% narrower than the measured one to 30% wider, and more often wider."], "caution": "Some of these results are doubtful; see the notes after them.", "values": {"bulk_modulus_GPa": 52.2, "shear_modulus_GPa": 29.6, "young_modulus_GPa": 74.6, "poisson_ratio": 0.26, "elastically_stable": true, "elastic_constants_GPa": {"C11": 63.1, "C12": 35.8, "C13": 22.5, "C22": 157, "C23": 58.6, "C33": 111, "C44": 35.6, "C55": 24.7, "C66": 28.3, "C15": -16.5, "C25": -11.2, "C35": -9.1, "C46": -8.0}, "density_g_per_cm3": 4.24, "hydrostatic_bulk_modulus_GPa": 41.6, "bulk_modulus_bounds_GPa": [41.6, 62.8], "shear_modulus_bounds_GPa": [27.1, 32.0], "universal_anisotropy_index": 1.4, "bulk_over_shear_modulus": 1.77, "young_moduli_along_x_y_z_GPa": [46.4, 117, 87.1], "linear_compressibilities_along_x_y_z_per_TPa": [16.6, 1.3, 6.12], "longitudinal_sound_speed_km_per_s": 4.65, "transverse_sound_speed_km_per_s": 2.64, "mean_sound_speed_km_per_s": 2.94, "debye_temperature_K": 348, "minimum_lattice_thermal_conductivity_W_per_m_K": 0.88}, "structure": {"cell": {"a": 8.68, "b": 5.67, "c": 7.754, "beta": 93.83}, "sites": [["Ba", "2a", 0, 0, 0], ["Sn", "2c", 0, 0, 0.5], ["V", "4i", 0.3736, 0, 0.7109], ["O", "4i", 0.2324, 0, 0.55], ["O", "4i", 0.3087, 0, 0.9066], ["O", "8j", 0.0158, 0.2444, 0.3065]], "relaxed_in": "r²SCAN", "starting_structure": "a calculated one, made by putting other elements into a structure from the Materials Project or the Crystallography Open Database and relaxing it with the learned potential PET-OMat"}, "ground_state": {"method": "r²SCAN", "program": "dft", "energy_above_hull_meV_per_atom": 0, "magnetic_order": "none"}, "notes_on_the_results": {"notes": ["The crystal is so anisotropic that its polycrystal's bulk modulus, and what follows from that, is only a rough guide."]}, "run_times": {"this_property": ["r²SCAN relaxation in a fixed cell for the elastic constants, 9 runs (12 atoms, 96 k-points): from 11 s to 21 s (both of those: 6 steps) on 16 vCPUs (AMD EPYC), summing to 2.4 min."]}}